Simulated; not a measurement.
{"formula": "Mn4SbSe8", "space_group": "R-3m", "property": "Bader charges", "method": {"name": "r²SCAN, with Bader's analysis of the density", "program": "our DFT code", "known_error": "In our tests on over 100 crystals, our DFT code's and VASP's mean charges of an element differed by 0.01 e in the median, and by about 0.3 e at most, in perchlorates, where our DFT code's match a calculation with all the electrons."}, "notes": ["Sites are numbered by element in the order of the structure's list, and are given only where an element's atoms differ by 0.05 e or more.", "A Bader charge is not an oxidation state: in a salt it's usually smaller, and in an alloy it also counts how the atoms share the space.", "Our own script averages the atoms' charges, and gives any maximum of the density on a bond between two like atoms of a non-metal or metalloid to those atoms.", "Electrons between the atoms, as in an electride, count as an atom's unless the density has a maximum there.", "The values leave out spin–orbit coupling.", "The remaining notes are on the crystal's structure and ground state.", "Without a U, r²SCAN can turn an insulating sulfide or selenide with moments into a metal, as r²SCAN did GaV₄S₈ in our tests, though most such metals had no gap in HSE06 either.", "r²SCAN can give a metal moments that are too large, or that the real one lacks, and can choose the wrong order."], "caution": "The crystal's structure or ground state is in some doubt; see the notes after the results.", "values": {"mean_charges_e": {"Mn": 1.18, "Sb": 1.11, "Se": -0.73}, "charges_of_unlike_sites_e": {"Se1": -0.66, "Se2": -0.75}, "mean_basin_volumes_Å3": {"Mn": 11.0, "Sb": 21.7, "Se": 30.5}}, "structure": {"cell": {"a": 7.396, "c": 19.645}, "sites": [["Mn", "3a", 0, 0, 0], ["Mn", "9e", 0.5, 0, 0], ["Sb", "3b", 0, 0, 0.5], ["Se", "6c", 0, 0, 0.2642], ["Se", "18h", 0.1662, 0.8338, 0.5931]], "relaxed_in": "r²SCAN", "starting_structure": "a calculated one from the Alexandria database"}, "ground_state": {"method": "r²SCAN", "program": "our DFT code", "energy_above_hull_meV_per_atom": 52, "magnetic_order": "ferromagnetic"}, "notes_on_the_results": {"notes": ["The remaining notes are on the crystal's structure and ground state.", "The Mn ions lie on a symmetry axis and, by a rough count from the net moment, may have their d level partly filled, and no run started from a Jahn–Teller distortion that alternates from ion to ion. So r²SCAN could have missed a gap that needs such a distortion, or an order of the orbitals or charges."]}, "run_times": {"this_property": ["Our DFT code, r²SCAN single point with Bader charges (13 atoms, 400 k-points, spin-polarised): 75 s on 16 vCPUs (Intel Xeon)."]}}